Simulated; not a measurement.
{"formula": "Sc6PtAl5", "space_group": "Cmmm", "property": "Bader charges", "method": {"name": "r²SCAN, with Bader's analysis of the density", "program": "our DFT code", "known_error": "In our tests on over 100 crystals, our DFT code's and VASP's mean charges of an element differed by 0.01 e in the median, and by about 0.3 e at most, in perchlorates, where our DFT code's match a calculation with all the electrons."}, "notes": ["Sites are numbered by element in the order of the structure's list, and are given only where an element's atoms differ by 0.05 e or more.", "A Bader charge is not an oxidation state: in a salt it's usually smaller, and in an alloy it also counts how the atoms share the space.", "Our own script averages the atoms' charges, and gives any maximum of the density on a bond between two like atoms of a non-metal or metalloid to those atoms.", "Electrons between the atoms, as in an electride, count as an atom's unless the density has a maximum there.", "The values leave out spin–orbit coupling."], "values": {"mean_charges_e": {"Sc": 1.38, "Pt": -2.42, "Al": -1.17}, "charges_of_unlike_sites_e": {"Sc1": 1.43, "Sc2": 1.35, "Al1": -1.13, "Al2": -1.1, "Al3": -1.26}, "mean_basin_volumes_Å3": {"Sc": 12.0, "Pt": 30.7, "Al": 24.9}}, "structure": {"cell": {"a": 4.775, "b": 14.348, "c": 6.647}, "sites": [["Sc", "4k", 0, 0, 0.2452], ["Sc", "8n", 0, 0.3368, 0.2476], ["Pt", "2b", 0.5, 0, 0], ["Al", "2c", 0.5, 0, 0.5], ["Al", "4i", 0, 0.1699, 0], ["Al", "4j", 0, 0.17, 0.5]], "relaxed_in": "r²SCAN", "starting_structure": "a calculated one from the Alexandria database"}, "ground_state": {"method": "r²SCAN", "program": "our DFT code", "energy_above_hull_meV_per_atom": 57, "magnetic_order": "none"}, "run_times": {"this_property": ["Our DFT code, r²SCAN single point with Bader charges (12 atoms, 384 k-points): 39 s on 4 vCPUs (AMD EPYC)."]}}